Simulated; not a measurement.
{"formula": "HgTe", "space_group": "P3_221", "property": "large polarons", "method": {"name": "r²SCAN+rVV10, by Fröhlich's model and Feynman's solution of it, from the band masses, the Born charges and the vibrations at Γ, with the response to a field in r²SCAN", "program": "dft", "known_error": "In our tests on six simple semiconductors and halides, the electrons' coupling lay within 20% of the value that follows from measurements in five (listed by Devreese, arXiv:cond-mat/0004497) and was half of it in CuCl (whose measured phonon we took from memory), and holes, edges of d or f bands and compounds of Pb, Bi or Po weren't tested."}, "notes": ["Spin–orbit coupling is left out. Where the edge is made of the p, d or f levels of Hg or Te, it can change a mass severalfold, and the other values change with the mass.", "Masses are in electron masses, at the polar phonons' energy from each band edge, and α is the Fröhlich coupling. The model leaves out short-range forces, which can trap a carrier whatever its α.", "The remaining notes are on the crystal's structure and ground state.", "Without spin–orbit coupling, a narrow gap in r²SCAN+rVV10 of a compound of Sb, Te, Hg or Tl can be too wide as well as too narrow."], "caution": "Some of these results are doubtful; see the notes after them.", "values": {"electron_frohlich_coupling": null, "electron_polaron_binding_meV": null, "electron_polaron_mass_m_e": null, "hole_frohlich_coupling": null, "hole_polaron_binding_meV": null, "hole_polaron_mass_m_e": null, "mean_longitudinal_polar_phonon_meV": null}, "structure": {"cell": {"a": 4.558, "c": 10.285}, "sites": [["Hg", "3a", 0.3372, 0, "2/3"], ["Te", "3b", 0.4695, 0, "1/6"]], "relaxed_in": "r²SCAN+rVV10", "starting_structure": "a calculated one from the Materials Project"}, "ground_state": {"method": "r²SCAN+rVV10", "program": "dft", "energy_above_hull_meV_per_atom": 9, "magnetic_order": "none"}, "notes_on_the_results": {"notes": ["A polar vibration is so soft that the coupling depends on small errors in the forces. The lowest polar one lies at 23 cm⁻¹, and its kinetic energy is 78% Hg and 22% Te.", "ε∞ is 14.62 and ε₀ is 32.8, and 1/ε∞ − 1/ε₀, as a mean over directions, is 0.0380. The longitudinal polar modes that screen most lie between 4 and 21 meV. One mean stands for them only roughly. Of all this, only ε∞ counts as a value.", "Electrons, at Γ: the conductivity mass is 0.38, and α uses ⟨√m⟩² = 0.40. Summed over the polar modes, α is 0.92, and with a mean phonon of 10 meV the length √(ħ/2mω) is 31.5 Å. The polaron is bound by 9.1 meV, and its mass is 0.45. Another valley, 0.10 eV further from the gap, is left out. None of these numbers for the electrons counts as a value, since they rest on that soft vibration.", "Holes, at A: the conductivity mass is 0.65, and α uses ⟨√m⟩² = 0.68. Summed over the polar modes, α is 1.20, and with a mean phonon of 10 meV the length √(ħ/2mω) is 24.2 Å. The polaron is bound by 11.7 meV, and its mass is 0.82. Another valley, 0.15 eV further from the gap, is left out. None of these numbers for the holes counts as a value, since they rest on that soft vibration.", "With so narrow a calculated gap, ε∞ and a light band's mass can be far off, and the polarons' values with them.", "The remaining notes are on the crystal's structure and ground state.", "The crystal lies 9 meV per atom above another structure of this formula, a measured one (COD 1537778) in space group F-43m."]}, "run_times": {"this_property": ["r²SCAN+rVV10 finite-difference Γ-point phonons with their ground state (6 atoms, 144 k-points): 5.1 min on 16 vCPUs (AMD EPYC).", "r²SCAN DFPT permittivity and Born charges with their ground state (6 atoms, 144 k-points, 1,600-point k-mesh for the field's response in a reduced basis): 14 min on 16 vCPUs (Intel Xeon).", "r²SCAN+rVV10 single point with band energies, 7 runs (6 atoms, 144 k-points): from 19 s (bands at 12 k-points) to 34 s (bands at 56 k-points) on 4 vCPUs (Intel Xeon), summing to 3.0 min.", "Together these used 5.2 vCPU-hours."]}}